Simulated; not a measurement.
{"formula": "Li2CeN2", "space_group": "P-3m1", "property": "dielectric response", "method": {"name": "r²SCAN perturbation theory, at 0 K", "program": "dft", "known_error": "In our tests against measurements, in r²SCAN, electronic permittivities over 5, in transition metals' compounds, were typically 16% too high (12 crystals), and static ones from 20 to 40 were 16% off (20, mostly measured at room temperature)."}, "notes": ["In our tests on crystals that have gaps under 1.5 eV and no Pb or Bi, the electronic permittivity was up to 40% off.", "The indices and the reflectance, at normal incidence, hold well below the gap and above the vibrations, and the polarisability is by Clausius and Mossotti's relation. A single permittivity is a mean over directions, and the single index and the reflectance follow from the mean electronic permittivity. The principal indices are listed lowest first, and the birefringence is their spread.", "Tensors have x along a and y in the plane of a and b, and a Born tensor is that of the atom at its site's listed position, with a row for each direction of the field.", "The listed frequencies are harmonic, at Γ and transverse, with each degenerate set given once. Stability away from Γ wasn't calculated.", "The remaining notes are on the crystal's structure and ground state.", "The gap in r²SCAN is typically 20 to 30% too narrow, by our tests."], "values": {"static_permittivity": 28.1, "electronic_permittivity": 7.8, "ionic_permittivity": 20.3, "refractive_index": 2.79, "principal_refractive_indices": [2.425, 2.961, 2.961], "birefringence": 0.536, "reflectance_below_the_gap": 0.224, "electronic_polarisability_Å3_per_formula_unit": 9.97, "static_permittivity_tensor": [[35.7, 0, 0], [0, 35.7, 0], [0, 0, 12.8]], "electronic_permittivity_tensor": [[8.77, 0, 0], [0, 8.77, 0], [0, 0, 5.88]], "born_charges_e": [{"site": "Li", "mean": 0.95, "tensor": [[0.78, 0, 0], [0, 0.78, 0], [0, 0, 1.29]]}, {"site": "Ce", "mean": 4.83, "tensor": [[5.92, 0, 0], [0, 5.92, 0], [0, 0, 2.64]]}, {"site": "N", "mean": -3.36, "tensor": [[-3.74, 0, 0], [0, -3.74, 0], [0, 0, -2.6]]}], "infrared_active_frequencies_cm-1": [221, 324, 370, 481], "permittivity_that_each_adds": [10.0, 7.98, 1.35, 0.96], "other_optical_frequencies_cm-1": [280, 431, 496, 539], "highest_polar_longitudinal_frequency_cm-1": 637}, "structure": {"cell": {"a": 3.575, "c": 5.44}, "sites": [["Li", "2d", "1/3", "2/3", 0.396], ["Ce", "1a", 0, 0, 0], ["N", "2d", "1/3", "2/3", 0.7726]], "relaxed_in": "r²SCAN", "starting_structure": "a calculated one from the Materials Project"}, "ground_state": {"method": "r²SCAN", "program": "dft", "energy_above_hull_meV_per_atom": 0, "magnetic_order": "none"}, "notes_on_the_results": {"notes": ["Of the 20.3 that the ions add to the mean permittivity, 10.0 comes from the vibration at 221 cm⁻¹ (kinetic energy 45% N, 33% Li and 23% Ce) and 7.98 from that at 324 cm⁻¹ (60% Li and 40% N). The polar vibrations' mean frequency, weighted by what each adds and taken over inverse squares, is 262 cm⁻¹.", "The lowest optical vibration's kinetic energy is 45% N, 33% Li and 23% Ce, and the highest one's 93% N.", "The structure's symmetry forbids piezoelectricity."]}, "run_times": {"this_property": ["r²SCAN DFPT Γ-point phonons, permittivity and Born charges with their ground state (5 atoms, 288 k-points, 288-point k-mesh for the field's response in a reduced basis, 1,120-point k-mesh for the sum of the electric susceptibility): 1.8 min on 4 vCPUs (AMD EPYC)."]}}